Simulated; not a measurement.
{"formula": "Sc2MgAu6", "space_group": "C2/m", "property": "orbital make-up of the electronic states", "method": {"name": "r²SCAN, with Löwdin's projections of the states", "program": "our DFT code", "known_error": "In our tests on 61 crystals, our DFT code and VASP agreed within 0.05 eV on a centre and 1 point on a share nine times in ten, but another choice of orbitals often changes a share by 10 to 60% of itself, and typically moves a centre by 0.1 eV, or by 0.3 for an early metal's d and 0.7 for a metal's p."}, "notes": ["Our DFT code projects the states on free atoms' orbitals, made orthogonal by Löwdin's method, and our own script averages over energy, so counts and shares are approximate.", "A shell's centre is the mean energy of the middle 80% of its filled states, over all its element's atoms, and its marks are the means around their 10% and 90% points. Its count includes its share of the bonds, so a formally empty shell has one too.", "Energies are from the Fermi level, and states are counted down to −12 eV, or −17 for Sc 3d. A shell may have gaps between its marks, so its centre is a mean and needn't be a level. Weight in a distant band can pull a mark far out, and the centre too.", "Densities of states are of both spins, and are converged to about 5%, except beside narrow peaks and in dips. Those at the Fermi level are averaged over about 0.1 eV, so beside a steep edge they take in its tail.", "The d shell of Sc is wide enough to take in part of the neighbours' states, so its weight in the filled states and at the Fermi level can be too high.", "These states are calculated without spin–orbit coupling, which would split Au 5d."], "caution": "Some of these results are doubtful; see the notes after them.", "structure": {"cell": {"a": 4.999, "b": 15.069, "c": 5.009, "beta": 119.57}, "sites": [["Sc", "4g", 0, 0.164, 0], ["Mg", "2c", 0, 0, 0.5], ["Au", "4i", 0.3266, 0, 0.1739], ["Au", "8j", 0.1669, 0.3322, 0.3291]], "relaxed_in": "r²SCAN", "starting_structure": "a calculated one from the Alexandria database"}, "values": {"filled_shells": {"Sc 3d": {"electrons_per_atom": 1.9, "centre_eV": -2.58, "lower_mark_eV": -6.1, "upper_mark_eV": -0.2}, "Au 5d": {"electrons_per_atom": 9.7, "centre_eV": -4.8, "lower_mark_eV": -6.2, "upper_mark_eV": -3.2}}, "states_at_the_fermi_level_per_eV_per_atom": 0.44, "mean_states_per_eV_per_atom_in_ranges_from_the_fermi_level": {"−1.5 to 0 eV": 0.35, "−0.3 to 0 eV": 0.46, "0 to 0.3 eV": 0.43, "0 to 1.5 eV": 0.36}, "shares_at_the_fermi_level_percent": {"Sc 3d": 43, "Au 5d": 9, "the rest": 48}, "states_at_the_fermi_level_per_eV_per_atom_of_its_element": {"Sc 3d": 0.86, "Au 5d": 0.058}}, "ground_state": {"method": "r²SCAN", "program": "our DFT code", "energy_above_hull_meV_per_atom": 55, "magnetic_order": "none"}, "notes_on_the_results": {"notes": ["Within 1.5 eV of the Fermi level the density of states, per eV and atom and averaged over about 0.1 eV, is highest (0.51) at the upper end of that range. Within 1.5 eV of the Fermi level it is lowest (0.26) at the lower end of that range.", "The rest of the states lies in shells that aren't named, such as most elements' outer s, or in no orbital, as between the atoms. At the Fermi level it is so large that the named shells are a poor description. Most metals' empty p shells aren't projected on, so their neighbours' counts and shares take in part of that weight."]}, "run_times": {"this_property": ["Our DFT code, r²SCAN single point with density of states (9 atoms, 648 k-points, 3,840-point k-mesh for the density of states): 80 s on 16 vCPUs (AMD EPYC)."]}}